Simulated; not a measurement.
{"series": "The residual resistivity of YAl (CrB type) as it loses its order", "what_changes": "the long-range chemical order, and lastly the lattice", "about": "These values are gathered from the members' own records, and the series may have further members that aren't given here. A pair of members is compared in the methods that have both. The methods disagree on it if two put it in opposite orders, each by more than any stated margin, and it's otherwise too close to tell if one is within that margin. Signs are counted likewise. A percentage is null where the mean size is within the margin. Agreement between methods doesn't show that they're right.", "quantities": [{"quantity": "the residual resistivity, in µΩ·cm", "methods_and_checks": [{"for": ["an order of 0.75", "an order of 0.00"], "about": "The Kubo–Greenwood formula on plane-wave DFT in VASP, with our own extrapolation from an added scattering rate η to none, in three random supercells of about 200 sites, with their atoms at rest after relaxations by a learned potential and then PBEsol. The cells' scatter leaves a value unsure by several per cent or more, in all the methods alike, so close members' order is unsure. We didn't calculate whether a crystal would hold so much disorder. We compared about 680 of our results with about 3 defects for each 100 sites, in PBEsol, with the dilute limit by another method and program, which they needn't match exactly. In hosts with ample carriers, about 530 defects with no spin gave a median of 0.99 times that limit, with four fifths between 0.78 and 1.22 times, and all between 0.3 and 2.5. Another 70 weak scatterers, whose limit is under 5 µΩ·cm, gave 0.8 to 2.3 times, and 34 that were run with spin 0.2 to 1.9. In semimetals and other hosts with few carriers, 46 gave 0.1 to 3.3 times. That leaves out the cases that we call unresolved and ten whose guests lay in another place, and no larger amount was compared. The functionals share these errors, so their spread is no bound on them. This method narrowly passed its lab check on crystals. r²SCAN (or PBEsol, for three with moments) was off by a factor of 1.32 on average, where our limit for passing is 1.35, against the measured residual resistivities of 21 crystals with 2 to 26% of vacancies or solutes. It gave 0.6 to 1.3 times the measured value, but 3.5 times for one nitride whose perfect crystal is unstable. It put in the right order all ten pairs that differ only in amount, and whose measured values differ by over 20%. None had interstitials or exchanged atoms, and none was of NiAl, TiN, Ru, Mo, Rh or Ir."}, {"for": ["amorphous"], "about": "The Kubo–Greenwood formula on plane-wave DFT in VASP, with our own extrapolation from an added scattering rate η to none, in three glasses of about 140 atoms that a learned potential quenched, with their atoms at rest after relaxations by a learned potential and then PBEsol. The cells' scatter leaves a value unsure by several per cent or more, in all the methods alike, so close members' order is unsure. We haven't tested the size of the glass's cell, or the speed of its quench. This method missed its lab check on glasses. r²SCAN (or PBEsol, for one with moments) was off by a factor of 1.5 on average, where our limit for passing is 1.35, against the measured resistivities of 14 amorphous alloys of transition metals with Si, Al or N. It was too low for 12 of them, and sevenfold too low for the richest in Si. It also put two of Ti with Si in the wrong order, among three pairs that differ only in composition. All were of two elements, only one had N, and none had Cu, Ru, Rh, Ir, B, C, O or two transition metals."}], "members": [{"member": "an order of 0.75", "r²SCAN": 192.0, "PBEsol": 178.0, "LDA": 177.0}, {"member": "an order of 0.00", "r²SCAN": 207.0, "PBEsol": 193.0, "LDA": 192.0}, {"member": "amorphous", "r²SCAN": 211.0, "PBEsol": 195.0, "LDA": 194.0}], "agreement": {"margin": 2.0, "all methods": {"on_each_member's_sign": {"agree": 3, "disagree": 0}, "on_each_pair's_order": {"agree": 2, "disagree": 0, "too_close_to_tell": 1}}, "PBEsol against r²SCAN": {"on_each_member's_sign": {"agree": 3, "disagree": 0}, "on_each_pair's_order": {"agree": 2, "disagree": 0, "too_close_to_tell": 1}, "mean_difference": -14.7, "mean_absolute_difference_as_percent_of_the_mean_size": 7.2, "mean_absolute_difference_in_changes_between_members_as_percent_of_their_mean_size": 10.5}, "LDA against r²SCAN": {"on_each_member's_sign": {"agree": 3, "disagree": 0}, "on_each_pair's_order": {"agree": 2, "disagree": 0, "too_close_to_tell": 1}, "mean_difference": -15.7, "mean_absolute_difference_as_percent_of_the_mean_size": 7.7, "mean_absolute_difference_in_changes_between_members_as_percent_of_their_mean_size": 10.5}}}]}